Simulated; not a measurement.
{"material": "amorphous SiO₂/largely crystalline HfO₂ with an oxide layer of 75% Li and 25% Th", "family": "dipole layers between amorphous silica and largely crystalline hafnia", "design": {"dopant": "Th", "codopant": "Li", "share": 75}, "added_cations_1e14_per_cm2": {"Li": 5.44, "Th": 1.81}, "method": "Learned potentials made this structure. NEP89 quenched the two films, and PET-MAD relaxed them, and then, with every mass set to 25 u, melted the middle of the stack at 5000 K, held it at 3200 K for 4.5 ps, cooled it to 1400 K in 9 ps and then to 100 K, and relaxed it. r²SCAN at 500 eV (PAW, Γ point, dipole correction) then relaxed it for up to 12 steps, towards 0.12 eV/Å. Atoms tagged 0 stayed where the potentials put them, and those tagged 2 moved as one body. The undoped stacks' and crystalline oxides' values were calculated beforehand in the DFT code, with the same PAW files. A threshold shift is the vacuum step of a blank, which is the same stack with a layer of HfO₂, less this stack's.", "check_against_measurements": "This method missed its check: for six elements, differences between mean shifts were 0.32 V off, where 0.25 was allowed and predicting no change gives 0.44. That supports a large change's direction, and not its size. The other quantities are unchecked. No measured shift was compared for Li. No measured shift was compared for Th.", "limits": "There is no silicon channel, gate metal or fixed charge, and the layer was put at the interface by hand. The potentials have no explicit long-range electrostatics. PET-MAD's energies favour large dipoles more than r²SCAN's do, so it probably exaggerates differences between layers. The slab's free faces can set its gap. The melt's height is fixed by an assumed volume for each oxide, which the added thickness mostly repeats.", "note": "This is one small glass. Its step scatters from glass to glass by 0.6 to 1.2 V, depending on the layer, so only the mean of many is a prediction. A state's shares are as the DFT code divides it among the atoms, and another division would give other shares.", "zero_of_the_shifts": "The blank only adds HfO₂ to HfO₂, which should shift nothing, yet its vacuum step lies 0.26 ± 0.05 V from that of the stack with no layer, for an unknown cause. So the zero of these shifts is unsure by about that much, and those from the blank were mostly more negative than the measured ones.", "threshold_shift_of_all_cells_V": {"mean": -0.895, "standard_error": 0.072, "cells": 128, "mean_from_the_stack_with_no_layer": -0.631}, "r2SCAN": {"vacuum_step_hafnia_less_silica_eV": -1.449, "slab_gap_eV": 4.515, "highest_filled_state_shares": {"Si": 0.0, "O": 0.95, "Hf": 0.05, "Li": 0.0, "Th": 0.0}, "lowest_empty_state_shares": {"Si": 0.0, "O": 0.39, "Hf": 0.61, "Li": 0.0, "Th": 0.0}, "threshold_shift_V": -0.095, "largest_force_left_eV_per_angstrom": 0.506, "dopants": {"Li": {"effective_coordination_number": 3.15, "oxygen_bond_angstrom": 1.967, "share_of_its_oxygens_on_Si": 0.71, "share_of_its_oxygens_on_Hf": 0.53}, "Th": {"effective_coordination_number": 4.08, "oxygen_bond_angstrom": 2.219, "share_of_its_oxygens_on_Si": 0.75, "share_of_its_oxygens_on_Hf": 0.12}}, "Si_O_Si_bridges": 40, "oxygens_on_one_Si": 16, "O_O_bonds": 0}, "structure_from_the_learned_potentials": {"cell_angstrom": [10.5, 10.5, 28.0], "elements": "Si O Si Si Si O O O O Si O O Si O O O O O Si O O Si O O Si Si O Si O Si O O O O Si O O Si O Si O O O Si Si O Si Si Si O Si O O O Si O O O O O O O O Si O O O O O Si O O Hf O Hf O O O O O O Hf O O O Hf Hf O Hf O O Hf Hf Hf O O Hf O Hf O O Hf Hf Hf O Hf O O O Hf O O Hf Hf Hf O O O O O O Hf O O Hf O O O O O O O O O O Hf O O Hf Hf O O O O Li Li O Th Li Th O O O O Li Li O Li O", "tags": "000010011100010000011100110110011101101110000110110000111001101111001000221212122212212122222111211121122122221122122121122111222221111112111111111111111111111", "positions_angstrom": [[8.664, 9.329, 6.286], [10.185, 8.838, 6.225], [7.684, 6.596, 6.139], [7.259, 2.282, 8.565], [7.802, 8.382, 11.839], [2.057, 10.131, 6.207], [5.978, 1.662, 7.772], [4.092, 6.65, 12.262], [7.335, 7.062, 12.704], [1.82, 1.782, 9.025], [9.453, 3.037, 5.292], [3.985, 9.291, 7.683], [4.941, 5.082, 6.312], [10.462, 8.789, 10.374], [10.035, 4.465, 7.542], [1.264, 8.725, 8.271], [8.048, 9.364, 7.806], [1.68, 3.224, 8.339], [7.469, 8.053, 8.606], [2.175, 10.02, 10.573], [3.692, 7.321, 9.716], [2.083, 0.75, 11.666], [6.226, 5.941, 5.796], [8.746, 0.332, 5.676], [5.556, 4.806, 9.332], [4.406, 6.284, 10.776], [8.416, 2.32, 7.45], [3.933, 0.216, 14.005], [4.134, 4.668, 10.264], [5.539, 1.998, 6.226], [4.389, 0.881, 5.955], [10.164, 6.497, 11.639], [0.908, 0.835, 12.691], [7.47, 1.367, 9.854], [3.386, 0.126, 6.997], [2.24, 2.055, 10.602], [0.471, 4.759, 9.987], [2.026, 5.938, 6.16], [2.709, 0.592, 14.985], [7.539, 6.769, 14.294], [6.728, 3.735, 9.143], [6.88, 1.986, 5.303], [7.811, 8.13, 5.538], [4.512, 8.522, 8.984], [0.859, 4.606, 8.456], [3.559, 0.733, 12.435], [10.067, 5.846, 15.871], [1.22, 8.806, 6.65], [0.273, 5.008, 11.596], [5.991, 6.052, 10.301], [9.922, 4.499, 5.913], [8.8, 5.603, 5.517], [1.813, 5.718, 7.761], [5.887, 7.891, 8.465], [0.052, 8.049, 11.817], [1.679, 4.768, 12.306], [9.252, 8.722, 12.526], [4.932, 5.23, 7.916], [3.539, 5.602, 5.694], [0.571, 0.71, 9.006], [1.157, 3.19, 17.062], [0.9, 5.006, 5.396], [4.912, 9.682, 10.064], [0.969, 9.682, 9.532], [7.82, 8.173, 10.213], [9.378, 5.053, 17.162], [4.967, 3.49, 6.002], [1.839, 7.519, 5.907], [1.425, 8.18, 12.613], [8.409, 1.913, 5.879], [7.998, 6.759, 7.754], [3.024, 1.074, 8.24], [6.148, 5.19, 21.182], [7.26, 3.441, 20.891], [4.71, 0.091, 18.558], [9.981, 10.438, 20.694], [0.637, 0.119, 16.896], [7.59, 1.692, 22.705], [0.74, 4.99, 15.204], [4.782, 1.688, 22.657], [9.98, 3.434, 20.689], [3.484, 10.438, 22.28], [1.86, 8.496, 15.142], [2.012, 10.437, 20.888], [7.262, 10.443, 20.892], [1.688, 8.691, 17.026], [0.896, 1.688, 21.171], [6.867, 9.629, 12.278], [0.898, 8.688, 21.173], [2.34, 8.689, 22.703], [2.339, 1.69, 22.696], [8.736, 3.438, 22.278], [0.898, 5.187, 21.172], [10.291, 3.456, 18.442], [8.313, 10.137, 17.446], [5.935, 5.164, 19.108], [6.149, 8.692, 21.18], [4.221, 9.11, 13.895], [9.891, 6.855, 18.589], [3.68, 4.851, 17.92], [4.732, 10.441, 20.697], [4.564, 6.707, 18.541], [2.549, 4.752, 16.216], [8.735, 10.44, 22.28], [7.592, 5.189, 22.708], [2.285, 1.483, 16.752], [10.034, 1.689, 22.65], [4.782, 5.189, 22.656], [2.01, 6.938, 20.889], [6.146, 1.691, 21.181], [7.181, 8.117, 15.144], [3.232, 3.064, 15.602], [3.484, 6.937, 22.281], [3.482, 3.438, 22.28], [9.933, 0.158, 18.493], [9.979, 6.937, 20.69], [4.782, 8.688, 22.653], [0.175, 7.138, 16.715], [2.339, 5.188, 22.702], [0.344, 8.72, 18.872], [6.078, 1.635, 19.036], [8.738, 6.938, 22.281], [7.592, 8.694, 22.707], [8.837, 2.064, 18.132], [5.023, 3.427, 18.528], [2.815, 7.366, 17.939], [4.731, 6.938, 20.697], [10.034, 5.186, 22.646], [4.731, 3.438, 20.698], [2.011, 3.44, 20.885], [10.034, 8.683, 22.649], [5.664, 6.937, 16.967], [3.054, 10.098, 17.593], [5.601, 8.699, 18.94], [6.06, 3.163, 16.813], [6.883, 8.544, 17.139], [3.651, 1.925, 18.188], [7.26, 6.942, 20.897], [7.324, 1.508, 16.909], [2.988, 7.512, 13.738], [5.877, 10.444, 16.916], [8.13, 7.49, 18.234], [3.35, 6.046, 15.024], [9.094, 6.346, 14.689], [1.138, 3.729, 13.698], [6.286, 5.2, 16.361], [6.822, 5.331, 14.57], [5.831, 0.774, 11.236], [4.954, 2.542, 15.168], [7.927, 3.507, 13.548], [5.347, 0.914, 14.257], [0.709, 1.681, 19.092], [8.095, 2.03, 15.196], [6.508, 2.672, 12.298], [2.695, 3.861, 11.089], [1.013, 10.015, 14.049], [0.567, 5.222, 19.106], [6.199, 9.527, 14.096], [9.693, 4.017, 12.332]]}, "structure_after_r2SCAN": {"cell_angstrom": [10.5, 10.5, 28.0], "elements": "Si O Si Si Si O O O O Si O O Si O O O O O Si O O Si O O Si Si O Si O Si O O O O Si O O Si O Si O O O Si Si O Si Si Si O Si O O O Si O O O O O O O O Si O O O O O Si O O Hf O Hf O O O O O O Hf O O O Hf Hf O Hf O O Hf Hf Hf O O Hf O Hf O O Hf Hf Hf O Hf O O O Hf O O Hf Hf Hf O O O O O O Hf O O Hf O O O O O O O O O O Hf O O Hf Hf O O O O Li Li O Th Li Th O O O O Li Li O Li O", "tags": "000010011100010000011100110110011101101110000110110000111001101111001000221212122212212122222111211121122122221122122121122111222221111112111111111111111111111", "positions_angstrom": [[8.664, 9.329, 6.286], [10.185, 8.838, 6.225], [7.684, 6.596, 6.139], [7.259, 2.282, 8.565], [7.704, 8.401, 11.813], [2.057, 10.131, 6.207], [5.978, 1.662, 7.772], [3.937, 6.483, 12.2], [7.11, 7.084, 12.577], [1.812, 1.775, 9.02], [9.453, 3.037, 5.292], [3.985, 9.291, 7.683], [4.941, 5.082, 6.312], [10.422, 8.664, 10.333], [10.035, 4.465, 7.542], [1.264, 8.725, 8.271], [8.048, 9.364, 7.806], [1.68, 3.224, 8.339], [7.469, 8.053, 8.606], [2.096, 9.957, 10.611], [3.671, 7.309, 9.679], [2.082, 0.716, 11.647], [6.226, 5.941, 5.796], [8.746, 0.332, 5.676], [5.539, 4.781, 9.317], [4.34, 6.233, 10.718], [8.416, 2.32, 7.45], [3.747, -0.049, 14.03], [4.1, 4.608, 10.206], [5.539, 1.998, 6.226], [4.389, 0.881, 5.955], [10.049, 6.36, 11.718], [0.885, 0.894, 12.637], [7.47, 1.381, 9.856], [3.386, 0.126, 6.997], [2.298, 2.002, 10.594], [0.426, 4.754, 9.978], [2.026, 5.938, 6.16], [2.405, 0.17, 14.901], [7.091, 6.656, 14.136], [6.735, 3.744, 9.119], [6.88, 1.986, 5.303], [7.811, 8.13, 5.538], [4.512, 8.522, 8.984], [0.859, 4.606, 8.456], [3.495, 0.576, 12.472], [9.576, 5.665, 15.726], [1.22, 8.806, 6.65], [0.119, 4.839, 11.597], [5.941, 6.025, 10.298], [9.922, 4.499, 5.913], [8.8, 5.603, 5.517], [1.813, 5.718, 7.761], [5.887, 7.891, 8.465], [-0.059, 7.915, 11.778], [1.492, 4.495, 12.337], [9.169, 8.649, 12.489], [4.932, 5.23, 7.916], [3.539, 5.602, 5.694], [0.56, 0.694, 9.037], [0.652, 2.917, 16.873], [0.9, 5.006, 5.396], [4.855, 9.663, 10.074], [0.913, 9.639, 9.544], [7.79, 8.186, 10.202], [8.862, 4.821, 16.953], [4.967, 3.49, 6.002], [1.839, 7.519, 5.907], [1.314, 8.109, 12.574], [8.409, 1.913, 5.879], [7.998, 6.759, 7.754], [3.024, 1.074, 8.24], [5.506, 4.934, 21.014], [6.618, 3.184, 20.723], [4.14, -0.142, 18.43], [9.339, 10.182, 20.526], [0.098, -0.148, 16.688], [6.949, 1.435, 22.537], [0.271, 4.868, 15.052], [4.14, 1.432, 22.489], [9.338, 3.177, 20.521], [2.842, 10.181, 22.112], [1.618, 8.055, 15.124], [1.37, 10.181, 20.72], [6.62, 10.186, 20.724], [1.159, 8.409, 16.933], [0.254, 1.431, 21.002], [6.806, 9.655, 12.283], [0.256, 8.432, 21.005], [1.698, 8.432, 22.535], [1.697, 1.434, 22.528], [8.094, 3.182, 22.11], [0.256, 4.93, 21.004], [9.729, 3.188, 18.217], [7.774, 9.907, 17.175], [5.321, 4.921, 18.937], [5.507, 8.436, 21.012], [4.048, 8.855, 13.864], [9.279, 6.612, 18.433], [3.184, 4.595, 17.587], [4.09, 10.184, 20.529], [3.99, 6.454, 18.361], [2.046, 4.377, 15.913], [8.093, 10.184, 22.112], [6.951, 4.933, 22.539], [1.763, 1.182, 16.571], [9.392, 1.432, 22.482], [4.14, 4.933, 22.488], [1.368, 6.682, 20.721], [5.504, 1.435, 21.013], [6.791, 7.945, 15.056], [2.675, 2.678, 15.3], [2.843, 6.681, 22.113], [2.84, 3.182, 22.112], [9.352, -0.088, 18.264], [9.337, 6.68, 20.522], [4.14, 8.431, 22.485], [-0.466, 7.015, 16.532], [1.697, 4.931, 22.534], [-0.272, 8.481, 18.715], [5.476, 1.405, 18.896], [8.096, 6.682, 22.113], [6.95, 8.438, 22.539], [8.258, 1.839, 17.824], [4.51, 3.18, 18.281], [2.187, 7.076, 17.913], [4.089, 6.682, 20.529], [9.392, 4.93, 22.478], [4.089, 3.182, 20.53], [1.369, 3.183, 20.717], [9.392, 8.427, 22.481], [4.966, 6.853, 16.724], [2.466, 9.85, 17.528], [5.02, 8.439, 18.819], [5.523, 2.863, 16.561], [6.303, 8.333, 17.026], [3.101, 1.697, 17.979], [6.618, 6.685, 20.729], [6.774, 1.248, 16.536], [2.796, 7.269, 13.701], [5.307, 10.175, 16.812], [7.523, 7.254, 18.117], [3.092, 5.634, 14.836], [8.578, 6.029, 14.504], [0.767, 2.86, 13.17], [4.959, 5.326, 15.622], [6.237, 5.288, 14.27], [5.783, 0.783, 11.191], [4.513, 2.398, 14.935], [7.657, 3.533, 13.504], [5.123, 0.694, 14.398], [0.087, 1.426, 18.911], [7.759, 1.908, 14.976], [6.174, 2.673, 12.291], [2.722, 3.859, 11.182], [0.894, 9.785, 13.896], [-0.062, 4.955, 18.941], [6.013, 9.368, 13.995], [9.481, 3.832, 12.195]]}, "run_times": ["melt and quench of 2 cells with the learned potential PET-MAD, 64 runs (159 atoms): 2,558 to 6,768 s each on 4 vCPUs (AMD EPYC, Intel Xeon).", "r²SCAN relaxation, 128 runs (159 atoms): 116 to 1,027 s each on 16 vCPUs (AMD EPYC, Intel Xeon).", "HSE06 single point, 4 runs (159 atoms): 545 to 753 s each on 16 vCPUs (Intel Xeon)."]}